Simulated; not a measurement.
{"formula": "PaRh3H", "space_group": "Pm-3m", "property": "optical response and colour of a metal", "method": {"name": "r²SCAN", "program": "dft", "known_error": "In our tests on 21 metals, its reflectance near 633 nm missed the measured one by 4 percentage points in the median, but by 19 to 28 in copper, TiN and AuAl₂, and in an earlier test by 38 in VN."}, "notes": ["The spectrum is that of independent particles, without local fields or spin–orbit coupling. The free electrons' damping isn't calculated, but taken as 0.1 eV. The transitions between bands are smeared by 0.1 eV, and their lifetimes, which would smooth peaks and dips, are left out.", "A reflectance is a flat surface's at normal incidence, and the colour is that of its mirror reflection in daylight. They and ε are means over polarisations. The film is free-standing and has that mean ε, and the sunlight is AM1.5G. The sphere is far smaller than the wavelength, and a value for a range is a mean over photon energy. The dip is the lowest clear local minimum from 390 to 750 nm, and its place is only rough.", "Correlation, which makes the electrons of a narrow f band heavier, is left out, so the real plasma energies are probably lower. r²SCAN misplaces the f levels of Pa, so the transitions from or to them are unreliable.", "The lowest plasmon is taken as the first energy at which ε₁ rises through zero with an ε₂ under 2, or under 5 if that zero is sharp. The strongest peak of energy loss can lie far higher. Over 8 eV ε₁ often grazes zero, so the plasmon can be many eV wide, and another zero could have counted. Its energy hasn't been tested against measurement.", "The remaining notes are on the crystal's structure and ground state.", "Few compounds of Pa have been made, so a missing competing phase is likelier than usual.", "DFT can miss strong correlation in the 5f bands of protactinium, so the real states at the Fermi level may be quite different."], "structure": {"cell": {"a": 4.071}, "sites": [["Pa", "1a", 0, 0, 0], ["Rh", "3c", 0, 0.5, 0.5], ["H", "1b", 0.5, 0.5, 0.5]], "relaxed_in": "r²SCAN", "starting_structure": "a calculated one from the Open Quantum Materials Database"}, "values": {"unscreened_plasma_energy_of_free_electrons_eV": 4.71, "lowest_plasmon_eV": 11.42, "interband_onset_eV": null, "reflectance_percent": {"450 nm": 47, "550 nm": 45, "633 nm": 39, "650 nm": 40}, "permittivity_at_633_nm": {"ε1": 9.0, "ε2": 11}, "dip_in_reflectance": {"wavelength_nm": 620, "reflectance_percent": 38}, "interband_ε2": {"0.5 eV": 17, "0.75 eV": 22, "1 eV": 23, "1.25 eV": 16, "1.5 eV": 22, "2 eV": 11, "3 eV": 21, "5 eV": 18}, "colour_CIELAB": {"L*": 71, "a*": -2, "b*": -5, "C*": 5}, "sunlight_absorbed_by_an_opaque_piece_percent": 50, "daylight_through_a_10_nm_film_percent": 29, "absorption_of_a_small_sphere_in_water_um2_per_um3": {"400 to 700 nm": 7.1, "700 to 1350 nm": 5.6}, "mean_interband_ε2_from_800_to_2500_nm": 20}, "ground_state": {"method": "r²SCAN", "program": "dft", "energy_above_hull_meV_per_atom": 0, "magnetic_order": "none"}, "notes_on_the_results": {"notes": ["The mean ε₁ first rises through zero at 0.88 eV, but with an ε₂ of 25 that is too damped to count as a plasmon. The lowest zero that is sharp, or has little loss, is the plasmon at 11.42 eV.", "Up to 8 eV, the mean ε₂ of the transitions between bands has local peaks of 23 at 1.0 eV, 38 at 3.8 eV and 19 at 5.1 eV. It is already over 1 at 0.3 eV, the lowest energy that is looked at, so no onset is given. A clear window, in which it stays under 1 just above the plasmon, is looked for only where the plasmon lies under 5 eV.", "Between 0.5 and 5 eV, a small sphere of it in water absorbs with its most prominent peak at 4.62 eV, where its cross-section for each volume is 40 μm² per μm³ and ε is −3.8 + 12i. The sphere's plasmon needs ε₁ near −3.5 and a small ε₂."]}, "run_times": {"this_property": ["r²SCAN single point with independent-particle optics (5 atoms, 864 k-points, 82 bands, k·p interpolation between the k-points): 28 s on 4 vCPUs (Intel Xeon)."]}}